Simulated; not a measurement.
{"material": "amorphous SiO₂/largely crystalline HfO₂ with an oxide layer of 50% Be and 50% Zr", "family": "dipole layers between amorphous silica and largely crystalline hafnia", "design": {"dopant": "Zr", "codopant": "Be", "share": 50}, "added_cations_1e14_per_cm2": {"Be": 3.63, "Zr": 3.63}, "method": "Learned potentials made this structure. NEP89 quenched the two films, and PET-MAD relaxed them, and then, with every mass set to 25 u, melted the middle of the stack at 5000 K, held it at 3200 K for 4.5 ps, cooled it to 1400 K in 9 ps and then to 100 K, and relaxed it. r²SCAN at 500 eV (PAW, Γ point, dipole correction) then relaxed it for up to 12 steps, towards 0.12 eV/Å. Atoms tagged 0 stayed where the potentials put them, and those tagged 2 moved as one body. The undoped stacks' and crystalline oxides' values were calculated beforehand in the DFT code, with the same PAW files. A threshold shift is the vacuum step of a blank, which is the same stack with a layer of HfO₂, less this stack's.", "check_against_measurements": "This method missed its check: for six elements, differences between mean shifts were 0.32 V off, where 0.25 was allowed and predicting no change gives 0.44. That supports a large change's direction, and not its size. The other quantities are unchecked. No measured shift was compared for Be. No measured shift was compared for Zr.", "limits": "There is no silicon channel, gate metal or fixed charge, and the layer was put at the interface by hand. The potentials have no explicit long-range electrostatics. PET-MAD's energies favour large dipoles more than r²SCAN's do, so it probably exaggerates differences between layers. The slab's free faces can set its gap. The melt's height is fixed by an assumed volume for each oxide, which the added thickness mostly repeats.", "note": "This is one small glass. Its step scatters from glass to glass by 0.6 to 1.2 V, depending on the layer, so only the mean of many is a prediction. A state's shares are as the DFT code divides it among the atoms, and another division would give other shares.", "zero_of_the_shifts": "The blank only adds HfO₂ to HfO₂, which should shift nothing, yet its vacuum step lies 0.26 ± 0.05 V from that of the stack with no layer, for an unknown cause. So the zero of these shifts is unsure by about that much, and those from the blank were mostly more negative than the measured ones.", "threshold_shift_of_all_cells_V": {"mean": 0.034, "standard_error": 0.067, "cells": 128, "mean_from_the_stack_with_no_layer": 0.299}, "r2SCAN": {"vacuum_step_hafnia_less_silica_eV": -0.771, "slab_gap_eV": 3.719, "highest_filled_state_shares": {"Si": 0.0, "O": 0.95, "Hf": 0.05, "Be": 0.0, "Zr": 0.0}, "lowest_empty_state_shares": {"Si": 0.0, "O": 0.4, "Hf": 0.45, "Be": 0.01, "Zr": 0.13}, "threshold_shift_V": -0.845, "largest_force_left_eV_per_angstrom": 0.111, "dopants": {"Be": {"effective_coordination_number": 2.95, "oxygen_bond_angstrom": 1.558, "share_of_its_oxygens_on_Si": 0.5, "share_of_its_oxygens_on_Hf": 0.5}, "Zr": {"effective_coordination_number": 4.67, "oxygen_bond_angstrom": 2.031, "share_of_its_oxygens_on_Si": 0.45, "share_of_its_oxygens_on_Hf": 0.55}}, "Si_O_Si_bridges": 41, "oxygens_on_one_Si": 14, "O_O_bonds": 0}, "structure_from_the_learned_potentials": {"cell_angstrom": [10.5, 10.5, 28.0], "elements": "Si O Si O O O O O O Si O O O O Si Si O Si O Si O O O O Si O Si Si O O Si O O Si Si Si O O O Si O Si O O O Si Si Si Si O O O O O O O O O O O Si Si O O Si O O Si O O O O Hf O O O O O O O O O O O Hf Hf Hf O Hf O O O O O Hf Hf O O Hf O Hf O O O Hf O O O O Hf Hf O O Hf O O O O Hf Hf O O Hf Hf O O Hf O O Hf O O O Hf Hf O O O Hf O Hf O Hf O Be Zr O O Zr O O O Zr Be Be O O Be O O O O Zr O", "tags": "11101010110010101110000110000110000010011010110111100110111000100001110011112122211211121222111221212222121122212221211121121112211112211221222211111111111111111111", "positions_angstrom": [[7.314, 0.339, 11.283], [0.074, 0.829, 10.182], [2.744, 8.589, 11.629], [9.895, 1.526, 6.029], [5.918, 3.448, 12.313], [2.95, 8.216, 5.306], [10.252, 6.33, 13.899], [3.954, 6.67, 8.731], [8.513, 1.363, 11.684], [6.97, 4.558, 11.748], [7.539, 0.433, 5.26], [5.524, 9.154, 5.232], [1.572, 7.465, 11.572], [8.316, 4.594, 7.672], [10.073, 0.801, 11.741], [4.426, 3.384, 8.554], [3.626, 2.009, 12.272], [7.18, 4.836, 8.802], [1.861, 2.606, 10.397], [0.412, 2.685, 6.572], [1.203, 8.597, 7.218], [1.874, 0.763, 8.196], [1.94, 2.366, 6.155], [7.27, 6.414, 9.203], [9.366, 6.055, 12.591], [10.326, 4.081, 6.007], [7.068, 9.426, 5.702], [8.041, 10.284, 8.301], [0.317, 2.795, 8.2], [5.532, 8.506, 9.85], [2.076, 2.633, 12.023], [9.375, 7.399, 7.252], [2.1, 6.208, 6.801], [9.219, 7.242, 5.634], [4.06, 9.236, 5.961], [2.875, 1.327, 7.006], [0.655, 1.812, 12.567], [3.12, 4.274, 8.226], [8.546, 5.795, 5.309], [7.694, 2.548, 15.558], [7.26, 9.463, 12.138], [1.636, 7.568, 6.028], [0.537, 0.14, 15.143], [5.764, 4.244, 8.201], [8.284, 4.824, 12.688], [5.01, 2.378, 11.486], [8.265, 1.59, 6.137], [4.206, 8.263, 8.996], [0.662, 6.81, 10.416], [4.562, 3.008, 10.097], [7.684, 10.147, 9.837], [0.289, 7.352, 5.102], [3.415, 0.221, 5.962], [10.178, 5.797, 11.202], [3.088, 8.846, 10.045], [9.588, 9.929, 7.966], [6.296, 2.191, 14.827], [5.876, 1.039, 11.268], [9.915, 9.868, 12.432], [7.849, 1.303, 7.716], [10.303, 8.498, 8.015], [2.657, 5.803, 8.275], [1.486, 5.934, 9.36], [7.112, 9.356, 7.334], [8.732, 4.411, 6.128], [4.313, 8.902, 7.512], [8.168, 8.371, 5.1], [1.034, 1.751, 9.246], [2.421, 1.66, 14.575], [10.398, 7.984, 9.562], [4.19, 2.051, 7.652], [7.878, 3.098, 5.636], [2.27, 10.162, 14.239], [7.596, 1.691, 17.009], [2.354, 5.847, 17.056], [4.301, 10.417, 14.812], [0.725, 4.223, 22.899], [0.671, 5.745, 19.249], [4.226, 4.223, 22.899], [0.726, 9.472, 22.899], [9.478, 1.814, 20.89], [3.946, 5.616, 19.173], [0.534, 2.179, 17.062], [7.726, 9.471, 22.898], [4.143, 9.24, 16.779], [4.078, 4.564, 17.411], [5.948, 1.58, 18.658], [4.228, 9.471, 22.899], [2.446, 6.921, 18.829], [5.977, 9.789, 21.079], [5.975, 1.816, 20.89], [9.478, 9.788, 21.078], [9.488, 0.007, 17.299], [2.308, 3.574, 18.378], [1.062, 6.428, 15.371], [2.476, 8.321, 22.47], [4.223, 7.031, 22.837], [0.84, 4.295, 15.543], [9.477, 3.072, 22.472], [7.864, 4.095, 15.943], [4.227, 5.656, 21.369], [7.729, 4.222, 22.9], [7.729, 7.03, 22.84], [4.228, 1.782, 22.846], [9.503, 7.129, 18.683], [2.476, 4.541, 21.081], [9.014, 2.073, 14.76], [6.179, 5.986, 11.694], [9.477, 4.536, 21.077], [5.977, 3.071, 22.473], [9.477, 8.321, 22.47], [7.991, 5.873, 19.178], [0.727, 7.03, 22.843], [4.228, 0.409, 21.374], [2.471, 7.067, 20.886], [9.294, 3.587, 18.351], [0.727, 1.781, 22.845], [4.29, 2.326, 17.19], [7.233, 4.843, 17.659], [0.543, 4.34, 17.614], [2.478, 1.819, 20.891], [4.207, 0.817, 19.314], [0.821, 9.84, 17.066], [2.477, 3.073, 22.474], [2.652, 0.171, 17.125], [6.001, 3.563, 18.49], [2.518, 1.645, 18.653], [5.978, 4.539, 21.081], [5.978, 7.064, 20.887], [9.42, 1.624, 18.601], [6.946, 9.48, 15.014], [0.756, 8.278, 18.333], [7.702, 0.697, 19.254], [7.728, 0.406, 21.372], [0.726, 5.658, 21.37], [3.781, 4.022, 15.217], [4.67, 8.032, 15.2], [7.727, 1.78, 22.841], [0.728, 0.409, 21.373], [0.761, 0.674, 19.142], [7.729, 5.656, 21.37], [9.48, 7.064, 20.888], [5.977, 8.322, 22.469], [2.478, 9.793, 21.082], [5.5, 9.266, 14.59], [6.922, 7.543, 10.782], [5.707, 10.277, 17.433], [5.627, 5.654, 16.933], [0.467, 2.298, 15.011], [1.818, 8.509, 15.638], [8.199, 8.209, 17.667], [2.159, 9.953, 12.305], [4.359, 2.109, 15.2], [3.812, 7.33, 14.06], [2.891, 4.658, 14.07], [3.672, 8.343, 18.364], [10.101, 6.144, 16.953], [8.705, 8.976, 12.551], [2.105, 3.954, 12.916], [2.745, 6.206, 14.27], [8.561, 7.451, 12.267], [3.856, 8.131, 12.728], [7.604, 9.86, 16.785], [7.415, 4.078, 10.245]]}, "structure_after_r2SCAN": {"cell_angstrom": [10.5, 10.5, 28.0], "elements": "Si O Si O O O O O O Si O O O O Si Si O Si O Si O O O O Si O Si Si O O Si O O Si Si Si O O O Si O Si O O O Si Si Si Si O O O O O O O O O O O Si Si O O Si O O Si O O O O Hf O O O O O O O O O O O Hf Hf Hf O Hf O O O O O Hf Hf O O Hf O Hf O O O Hf O O O O Hf Hf O O Hf O O O O Hf Hf O O Hf Hf O O Hf O O Hf O O O Hf Hf O O O Hf O Hf O Hf O Be Zr O O Zr O O O Zr Be Be O O Be O O O O Zr O", "tags": "11101010110010101110000110000110000010011010110111100110111000100001110011112122211211121222111221212222121122212221211121121112211112211221222211111111111111111111", "positions_angstrom": [[7.267, 0.289, 11.247], [-0.009, 0.791, 10.11], [2.56, 8.545, 11.536], [9.895, 1.526, 6.029], [5.854, 3.403, 12.286], [2.95, 8.216, 5.306], [10.211, 6.176, 13.782], [3.954, 6.67, 8.731], [8.457, 1.319, 11.64], [6.878, 4.53, 11.716], [7.539, 0.433, 5.26], [5.524, 9.154, 5.232], [1.448, 7.375, 11.53], [8.316, 4.594, 7.672], [9.999, 0.713, 11.665], [4.426, 3.384, 8.554], [3.642, 1.844, 12.25], [7.172, 4.835, 8.79], [1.873, 2.465, 10.372], [0.412, 2.685, 6.572], [1.203, 8.597, 7.218], [1.874, 0.763, 8.196], [1.94, 2.366, 6.155], [7.228, 6.419, 9.167], [9.272, 5.977, 12.511], [10.326, 4.081, 6.007], [7.068, 9.426, 5.702], [8.041, 10.284, 8.301], [0.317, 2.795, 8.2], [5.462, 8.534, 9.892], [2.062, 2.437, 11.987], [9.375, 7.399, 7.252], [2.1, 6.208, 6.801], [9.219, 7.242, 5.634], [4.06, 9.236, 5.961], [2.875, 1.327, 7.006], [0.586, 1.699, 12.5], [3.12, 4.274, 8.226], [8.546, 5.795, 5.309], [7.587, 2.075, 15.293], [7.159, 9.422, 12.108], [1.636, 7.568, 6.028], [0.52, -0.288, 14.984], [5.764, 4.244, 8.201], [8.183, 4.774, 12.656], [4.982, 2.323, 11.443], [8.265, 1.59, 6.137], [4.178, 8.259, 8.987], [0.561, 6.733, 10.356], [4.505, 3.03, 10.103], [7.675, 10.077, 9.822], [0.289, 7.352, 5.102], [3.415, 0.221, 5.962], [10.036, 5.728, 11.088], [2.991, 8.776, 9.986], [9.588, 9.929, 7.966], [6.243, 1.702, 14.465], [5.85, 1.012, 11.128], [9.811, 9.768, 12.314], [7.849, 1.303, 7.716], [10.303, 8.498, 8.015], [2.657, 5.803, 8.275], [1.45, 5.901, 9.323], [7.112, 9.356, 7.334], [8.732, 4.411, 6.128], [4.313, 8.902, 7.512], [8.168, 8.371, 5.1], [0.994, 1.706, 9.223], [2.362, 1.278, 14.4], [10.359, 7.964, 9.546], [4.19, 2.051, 7.652], [7.878, 3.098, 5.636], [2.268, 9.773, 14.094], [7.429, 1.251, 16.752], [2.281, 5.398, 16.872], [4.275, 10.067, 14.718], [0.632, 3.76, 22.673], [0.598, 5.279, 19.038], [4.133, 3.76, 22.673], [0.633, 9.009, 22.674], [9.385, 1.351, 20.664], [3.876, 5.182, 18.972], [0.528, 1.755, 16.933], [7.633, 9.008, 22.673], [4.066, 8.846, 16.667], [4.06, 4.12, 17.229], [5.852, 1.149, 18.432], [4.134, 9.008, 22.674], [2.375, 6.478, 18.624], [5.884, 9.326, 20.854], [5.882, 1.353, 20.664], [9.384, 9.325, 20.853], [9.415, -0.351, 17.073], [2.283, 3.144, 18.174], [1.026, 6.066, 15.236], [2.382, 7.858, 22.244], [4.13, 6.568, 22.611], [0.753, 3.866, 15.344], [9.384, 2.609, 22.246], [7.707, 3.629, 15.659], [4.134, 5.194, 21.143], [7.635, 3.759, 22.674], [7.636, 6.567, 22.614], [4.135, 1.319, 22.621], [9.438, 6.667, 18.487], [2.383, 4.078, 20.855], [8.962, 1.599, 14.586], [6.085, 5.959, 11.638], [9.384, 4.073, 20.851], [5.884, 2.608, 22.247], [9.384, 7.858, 22.245], [7.911, 5.425, 18.948], [0.633, 6.567, 22.618], [4.135, -0.054, 21.148], [2.378, 6.604, 20.66], [9.206, 3.149, 18.074], [0.634, 1.318, 22.62], [4.261, 1.874, 16.933], [7.184, 4.392, 17.412], [0.51, 3.906, 17.405], [2.385, 1.356, 20.666], [4.111, 0.384, 19.082], [0.732, 9.409, 16.913], [2.383, 2.61, 22.248], [2.557, -0.268, 16.957], [5.927, 3.144, 18.263], [2.417, 1.218, 18.445], [5.885, 4.076, 20.856], [5.884, 6.602, 20.662], [9.344, 1.204, 18.414], [6.938, 9.073, 14.836], [0.683, 7.83, 18.157], [7.622, 0.264, 19.016], [7.635, -0.056, 21.146], [0.633, 5.195, 21.144], [3.761, 3.673, 15.066], [4.649, 7.683, 15.077], [7.633, 1.317, 22.616], [0.635, -0.054, 21.147], [0.67, 0.208, 18.935], [7.636, 5.193, 21.144], [9.387, 6.601, 20.662], [5.883, 7.859, 22.244], [2.384, 9.33, 20.857], [5.464, 8.932, 14.496], [6.87, 7.521, 10.753], [5.665, 9.796, 17.302], [5.58, 5.245, 16.746], [0.401, 1.866, 14.877], [1.775, 8.081, 15.514], [8.206, 7.796, 17.462], [1.996, 9.935, 12.144], [4.314, 1.75, 14.933], [3.707, 7.077, 13.987], [2.928, 4.388, 13.95], [3.598, 7.915, 18.227], [10.037, 5.701, 16.755], [8.587, 8.917, 12.549], [2.119, 3.786, 12.798], [2.733, 5.903, 14.149], [8.477, 7.39, 12.238], [3.526, 8.133, 12.811], [7.548, 9.44, 16.624], [7.378, 4.072, 10.226]]}, "run_times": ["melt and quench of 2 cells with the learned potential PET-MAD, 64 runs (164 atoms): 2,131 to 5,766 s each on 4 vCPUs (AMD EPYC, Intel Xeon).", "r²SCAN relaxation, 128 runs (164 atoms): 101 to 643 s each on 16 vCPUs (AMD EPYC, Intel Xeon).", "HSE06 single point, 4 runs (164 atoms): 531 to 794 s each on 16 vCPUs (AMD EPYC, Intel Xeon)."]}